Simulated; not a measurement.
{"formula": "NaAg(NO3)2", "space_group": "C2/c", "property": "Bader charges", "method": {"name": "r²SCAN, with Bader's analysis of the density", "program": "our DFT code", "known_error": "In our tests on over 100 crystals, our DFT code's and VASP's mean charges of an element differed by 0.01 e in the median, and by about 0.3 e at most, in perchlorates, where our DFT code's match a calculation with all the electrons."}, "notes": ["A Bader charge is not an oxidation state: in a salt it's usually smaller, and in an alloy it also counts how the atoms share the space.", "Our own script averages the atoms' charges, and gives any maximum of the density on a bond between two like atoms of a non-metal or metalloid to those atoms.", "The remaining notes are on the crystal's structure and ground state.", "r²SCAN puts Cu's and Ag's filled d levels too high, so such a compound's gap is typically 0.8 to 1.5 eV too narrow, and can close."], "values": {"mean_charges_e": {"Na": 0.91, "Ag": 0.79, "N": 0.9, "O": -0.58}, "mean_basin_volumes_Å3": {"Na": 8.6, "Ag": 19.5, "N": 5.9, "O": 14.5}}, "structure": {"cell": {"a": 8.449, "b": 10.009, "c": 6.179, "beta": 103.99}, "sites": [["Na", "4e", 0, 0.1359, 0.25], ["Ag", "4e", 0, 0.6148, 0.25], ["N", "8f", 0.2448, 0.1137, 0.7481], ["O", "8f", 0.1275, 0.1744, 0.6266], ["O", "8f", 0.1359, 0.3233, 0.1387], ["O", "8f", 0.2428, 0.0122, 0.2564]], "relaxed_in": "r²SCAN", "starting_structure": "a calculated one from the Alexandria database"}, "ground_state": {"method": "r²SCAN", "program": "our DFT code", "energy_above_hull_meV_per_atom": 10, "magnetic_order": "none"}, "run_times": {"this_property": ["Our DFT code, r²SCAN single point with Bader charges (20 atoms, 160 k-points): 5 s on 16 vCPUs (AMD EPYC)."]}}